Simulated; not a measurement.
{"series": "Ions by the loss of NH2 from Ni(NH2)X, in the gas", "what_changes": "the ligand X", "about": "These values are gathered from the members' own records, and the series may have further members that aren't given here. A pair of members is compared in the methods that have both. The methods disagree on it if two put it in opposite orders, each by more than any stated margin, and it's otherwise too close to tell if one is within that margin. Signs are counted likewise. A percentage is null where the mean size is within the margin. Agreement between methods doesn't show that they're right.", "quantities": [{"quantity": "the threshold at 0 K of dissociative attachment, with the electron on what is lost, in eV", "methods_and_checks": ["A threshold is the least energy that an electron has to bring for the parts at rest, with no barrier or resonance calculated, and a negative one means that the step gives out energy. Single points in PySCF, in a triple-zeta basis with diffuse functions (quadruple zeta for CCSD(T)), on ωB97X-D3(BJ) structures, with a shared spin–orbit shift and, unless the value is vertical, zero-point energy. A member may never have been made. Each ion has the lowest form that any start reached. Other isomers weren't searched for, and may lie lower. Thresholds of attachment aren't checked against measurements."], "members": [{"member": "e⁻ + NiCl(NH2) → NiCl + NH2⁻ (X = Cl)", "note": "In the reference determinant of B2GP-PLYP-D3(BJ), NiCl is a mixture of spins (⟨S²⟩ is 1.59, against 0.75 for a pure doublet), which makes B2GP-PLYP-D3(BJ) less sure. In ωB97M-V and B2GP-PLYP-D3(BJ), NiCl slid away from the electronic state that it started in.", "ωB97M-V": 2.37, "PBE0-D3(BJ)": 2.64, "r²SCAN-D4": 2.9, "B2GP-PLYP-D3(BJ)": 2.96, "CCSD(T)": 2.57}, {"member": "e⁻ + NiBr(NH2) → NiBr + NH2⁻ (X = Br)", "ωB97M-V": 2.27, "PBE0-D3(BJ)": 2.53, "r²SCAN-D4": 2.83, "B2GP-PLYP-D3(BJ)": 1.85, "CCSD(T)": 2.4}, {"member": "e⁻ + NiI(NH2) → NiI + NH2⁻ (X = I)", "ωB97M-V": 2.12, "PBE0-D3(BJ)": 2.36, "r²SCAN-D4": 2.69, "B2GP-PLYP-D3(BJ)": 1.68, "CCSD(T)": 2.22}, {"member": "e⁻ + Ni(NH2)2 → Ni(NH2) + NH2⁻ (X = NH2, amido)", "note": "In the reference determinant of CCSD(T), Ni(NH2) is a mixture of spins (⟨S²⟩ is 1.24, against 0.75 for a pure doublet), which makes CCSD(T) and B2GP-PLYP-D3(BJ) less sure. In B2GP-PLYP-D3(BJ), Ni(NH2) slid away from the electronic state that it started in.", "ωB97M-V": 2.62, "PBE0-D3(BJ)": 2.79, "r²SCAN-D4": 2.89, "B2GP-PLYP-D3(BJ)": 3.15, "CCSD(T)": 2.65}], "agreement": {"margin": 0.05, "all methods": {"on_each_member's_sign": {"agree": 4, "disagree": 0}, "on_each_pair's_order": {"agree": 5, "disagree": 0, "too_close_to_tell": 1}}, "PBE0-D3(BJ) against ωB97M-V": {"on_each_member's_sign": {"agree": 4, "disagree": 0}, "on_each_pair's_order": {"agree": 6, "disagree": 0}, "mean_difference": 0.235, "mean_absolute_difference_as_percent_of_the_mean_size": 10.0, "mean_absolute_difference_in_changes_between_members_as_percent_of_their_mean_size": 20.0}, "r²SCAN-D4 against ωB97M-V": {"on_each_member's_sign": {"agree": 4, "disagree": 0}, "on_each_pair's_order": {"agree": 5, "disagree": 0, "too_close_to_tell": 1}, "mean_difference": 0.482, "mean_absolute_difference_as_percent_of_the_mean_size": 20.6, "mean_absolute_difference_in_changes_between_members_as_percent_of_their_mean_size": 58.1}, "B2GP-PLYP-D3(BJ) against ωB97M-V": {"on_each_member's_sign": {"agree": 4, "disagree": 0}, "on_each_pair's_order": {"agree": 6, "disagree": 0}, "mean_difference": 0.065, "mean_absolute_difference_as_percent_of_the_mean_size": 21.1, "mean_absolute_difference_in_changes_between_members_as_percent_of_their_mean_size": 252.5}, "CCSD(T) against ωB97M-V": {"on_each_member's_sign": {"agree": 4, "disagree": 0}, "on_each_pair's_order": {"agree": 6, "disagree": 0}, "mean_difference": 0.115, "mean_absolute_difference_as_percent_of_the_mean_size": 4.9, "mean_absolute_difference_in_changes_between_members_as_percent_of_their_mean_size": 33.7}}}, {"quantity": "the threshold at 0 K of dissociative ionisation, in eV", "methods_and_checks": ["A threshold is the least energy that an electron has to bring for the parts at rest, with no barrier or resonance calculated, and a negative one means that the step gives out energy. Single points in PySCF, in a triple-zeta basis with diffuse functions (quadruple zeta for CCSD(T)), on ωB97X-D3(BJ) structures, with a shared spin–orbit shift and, unless the value is vertical, zero-point energy. A member may never have been made. Each ion has the lowest form that any start reached. Other isomers weren't searched for, and may lie lower. The check that follows covers only the members that are marked as within it. On 16 measured thresholds of dissociative ionisation (of halomethanes, three hydrides and three carbonyls), ωB97M-V is off by a mean of 0.25 eV (2.1%), which passes the limit of 3% that was set beforehand, as do its trends."], "members": [{"member": "e⁻ + NiCl(NH2) → NiCl⁺ + NH2 + 2 e⁻ (X = Cl)", "ωB97M-V": 12.26, "PBE0-D3(BJ)": 12.23, "r²SCAN-D4": 12.26, "B2GP-PLYP-D3(BJ)": 12.31, "CCSD(T)": 12.46}, {"member": "e⁻ + NiBr(NH2) → NiBr⁺ + NH2 + 2 e⁻ (X = Br)", "note": "The methods disagree on the spin of NiBr⁺: the singlet is lower in B2GP-PLYP-D3(BJ), by up to 0.05 eV. The relaxed NiBr⁺ is taken as the triplet in every method.", "ωB97M-V": 11.96, "PBE0-D3(BJ)": 11.9, "r²SCAN-D4": 11.91, "B2GP-PLYP-D3(BJ)": 12.05, "CCSD(T)": 12.19}, {"member": "e⁻ + NiI(NH2) → NiI⁺ + NH2 + 2 e⁻ (X = I)", "note": "The methods disagree on the spin of NiI⁺: the singlet is lower in B2GP-PLYP-D3(BJ), by up to 0.43 eV. The relaxed NiI⁺ is taken as the triplet in every method. In B2GP-PLYP-D3(BJ), NiI⁺ slid away from the electronic state that it started in.", "ωB97M-V": 11.38, "PBE0-D3(BJ)": 11.34, "r²SCAN-D4": 11.34, "B2GP-PLYP-D3(BJ)": 11.6, "CCSD(T)": 11.6}, {"member": "e⁻ + Ni(NH2)2 → Ni(NH2)⁺ + NH2 + 2 e⁻ (X = NH2, amido)", "ωB97M-V": 10.87, "PBE0-D3(BJ)": 10.83, "r²SCAN-D4": 11.0, "B2GP-PLYP-D3(BJ)": 10.45, "CCSD(T)": 11.0}], "agreement": {"margin": 0.05, "all methods": {"on_each_member's_sign": {"agree": 4, "disagree": 0}, "on_each_pair's_order": {"agree": 6, "disagree": 0}}, "PBE0-D3(BJ) against ωB97M-V": {"on_each_member's_sign": {"agree": 4, "disagree": 0}, "on_each_pair's_order": {"agree": 6, "disagree": 0}, "mean_difference": -0.0425, "mean_absolute_difference_as_percent_of_the_mean_size": 0.4, "mean_absolute_difference_in_changes_between_members_as_percent_of_their_mean_size": 1.9}, "r²SCAN-D4 against ωB97M-V": {"on_each_member's_sign": {"agree": 4, "disagree": 0}, "on_each_pair's_order": {"agree": 6, "disagree": 0}, "mean_difference": 0.01, "mean_absolute_difference_as_percent_of_the_mean_size": 0.5, "mean_absolute_difference_in_changes_between_members_as_percent_of_their_mean_size": 12.2}, "B2GP-PLYP-D3(BJ) against ωB97M-V": {"on_each_member's_sign": {"agree": 4, "disagree": 0}, "on_each_pair's_order": {"agree": 6, "disagree": 0}, "mean_difference": -0.015, "mean_absolute_difference_as_percent_of_the_mean_size": 1.7, "mean_absolute_difference_in_changes_between_members_as_percent_of_their_mean_size": 41.3}, "CCSD(T) against ωB97M-V": {"on_each_member's_sign": {"agree": 4, "disagree": 0}, "on_each_pair's_order": {"agree": 6, "disagree": 0}, "mean_difference": 0.195, "mean_absolute_difference_as_percent_of_the_mean_size": 1.7, "mean_absolute_difference_in_changes_between_members_as_percent_of_their_mean_size": 6.7}}}, {"quantity": "the threshold at 0 K of dissociative attachment, with the electron on what remains, in eV", "methods_and_checks": ["A threshold is the least energy that an electron has to bring for the parts at rest, with no barrier or resonance calculated, and a negative one means that the step gives out energy. Single points in PySCF, in a triple-zeta basis with diffuse functions (quadruple zeta for CCSD(T)), on ωB97X-D3(BJ) structures, with a shared spin–orbit shift and, unless the value is vertical, zero-point energy. A member may never have been made. Each ion has the lowest form that any start reached. Other isomers weren't searched for, and may lie lower. Thresholds of attachment aren't checked against measurements."], "members": [{"member": "e⁻ + NiCl(NH2) → NiCl⁻ + NH2 (X = Cl)", "note": "The methods disagree on the spin of NiCl⁻: the singlet is lower in B2GP-PLYP-D3(BJ), by up to 0.49 eV. The relaxed NiCl⁻ is taken as the triplet in every method.", "ωB97M-V": 1.7, "PBE0-D3(BJ)": 1.74, "r²SCAN-D4": 1.8, "B2GP-PLYP-D3(BJ)": 1.93, "CCSD(T)": 1.89}, {"member": "e⁻ + NiBr(NH2) → NiBr⁻ + NH2 (X = Br)", "note": "The methods disagree on the spin of NiBr⁻: the singlet is lower in B2GP-PLYP-D3(BJ), by up to 0.55 eV. The relaxed NiBr⁻ is taken as the triplet in every method. In B2GP-PLYP-D3(BJ), NiBr⁻ slid away from the electronic state that it started in.", "ωB97M-V": 1.59, "PBE0-D3(BJ)": 1.63, "r²SCAN-D4": 1.7, "B2GP-PLYP-D3(BJ)": 1.87, "CCSD(T)": 1.78}, {"member": "e⁻ + NiI(NH2) → NiI⁻ + NH2 (X = I)", "note": "The methods disagree on the spin of NiI⁻: the singlet is lower in B2GP-PLYP-D3(BJ), by up to 0.68 eV. The relaxed NiI⁻ is taken as the triplet in every method. In B2GP-PLYP-D3(BJ), NiI⁻ slid away from the electronic state that it started in.", "ωB97M-V": 1.43, "PBE0-D3(BJ)": 1.46, "r²SCAN-D4": 1.57, "B2GP-PLYP-D3(BJ)": 1.83, "CCSD(T)": 1.58}, {"member": "e⁻ + Ni(NH2)2 → Ni(NH2)⁻ + NH2 (X = NH2, amido)", "note": "The methods disagree on the spin of Ni(NH2)⁻: the singlet is lower in B2GP-PLYP-D3(BJ), by up to 0.45 eV. The relaxed Ni(NH2)⁻ is taken as the triplet in every method. In CCSD(T), Ni(NH2)⁻ slid away from the electronic state that it started in.", "ωB97M-V": 2.6, "PBE0-D3(BJ)": 2.55, "r²SCAN-D4": 2.59, "B2GP-PLYP-D3(BJ)": 2.75, "CCSD(T)": 2.68}], "agreement": {"margin": 0.05, "all methods": {"on_each_member's_sign": {"agree": 4, "disagree": 0}, "on_each_pair's_order": {"agree": 5, "disagree": 0, "too_close_to_tell": 1}}, "PBE0-D3(BJ) against ωB97M-V": {"on_each_member's_sign": {"agree": 4, "disagree": 0}, "on_each_pair's_order": {"agree": 6, "disagree": 0}, "mean_difference": 0.015, "mean_absolute_difference_as_percent_of_the_mean_size": 2.2, "mean_absolute_difference_in_changes_between_members_as_percent_of_their_mean_size": 7.7}, "r²SCAN-D4 against ωB97M-V": {"on_each_member's_sign": {"agree": 4, "disagree": 0}, "on_each_pair's_order": {"agree": 6, "disagree": 0}, "mean_difference": 0.085, "mean_absolute_difference_as_percent_of_the_mean_size": 4.9, "mean_absolute_difference_in_changes_between_members_as_percent_of_their_mean_size": 12.7}, "B2GP-PLYP-D3(BJ) against ωB97M-V": {"on_each_member's_sign": {"agree": 4, "disagree": 0}, "on_each_pair's_order": {"agree": 5, "disagree": 0, "too_close_to_tell": 1}, "mean_difference": 0.265, "mean_absolute_difference_as_percent_of_the_mean_size": 14.5, "mean_absolute_difference_in_changes_between_members_as_percent_of_their_mean_size": 22.1}, "CCSD(T) against ωB97M-V": {"on_each_member's_sign": {"agree": 4, "disagree": 0}, "on_each_pair's_order": {"agree": 6, "disagree": 0}, "mean_difference": 0.153, "mean_absolute_difference_as_percent_of_the_mean_size": 8.3, "mean_absolute_difference_in_changes_between_members_as_percent_of_their_mean_size": 10.2}}}]}